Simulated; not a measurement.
{"formula": "Y4AlSn3", "space_group": "Pmm2", "property": "optical response and colour of a metal", "method": {"name": "r²SCAN", "program": "dft", "known_error": "In our tests on 21 metals, its reflectance near 633 nm missed the measured one by 4 percentage points in the median, but by 19 to 28 in copper, TiN and AuAl₂, and in an earlier test by 38 in VN."}, "notes": ["The spectrum is that of independent particles, without local fields or spin–orbit coupling. The free electrons' damping isn't calculated, but taken as 0.1 eV. The transitions between bands are smeared by 0.1 eV, and their lifetimes, which would smooth peaks and dips, are left out.", "A reflectance is a flat surface's at normal incidence, and the colour is that of its mirror reflection in daylight. They and ε are means over polarisations. The film is free-standing and has that mean ε, and the sunlight is AM1.5G. The sphere is far smaller than the wavelength, and a value for a range is a mean over photon energy.", "The lowest plasmon is taken as the first energy at which ε₁ rises through zero with an ε₂ under 2, or under 5 if that zero is sharp. The strongest peak of energy loss can lie far higher. Over 8 eV ε₁ often grazes zero, so the plasmon can be many eV wide, and another zero could have counted. Its energy hasn't been tested against measurement."], "structure": {"cell": {"a": 4.228, "b": 4.509, "c": 11.322}, "sites": [["Y", "1a", 0, 0, 0], ["Y", "1b", 0, 0.5, 0.5095], ["Y", "1c", 0.5, 0, 0.28], ["Y", "1d", 0.5, 0.5, 0.7779], ["Al", "1a", 0, 0, 0.7248], ["Sn", "1b", 0, 0.5, 0.2363], ["Sn", "1c", 0.5, 0, 0.5622], ["Sn", "1d", 0.5, 0.5, 0.0516]], "relaxed_in": "r²SCAN", "starting_structure": "a guess, made by putting other elements into a known structure and scaling its cell"}, "values": {"unscreened_plasma_energy_of_free_electrons_eV": 3.17, "least_unscreened_plasma_energy_over_polarisations_eV": 1.87, "polarisation_of_plasmon_and_onset": "along a", "lowest_plasmon_eV": 13.61, "interband_onset_eV": null, "reflectance_percent": {"450 nm": 45, "550 nm": 44, "633 nm": 42, "650 nm": 41}, "permittivity_at_633_nm": {"ε1": 7.9, "ε2": 13}, "interband_ε2": {"0.5 eV": 30, "0.75 eV": 26, "1 eV": 18, "1.25 eV": 12, "1.5 eV": 12, "2 eV": 14, "3 eV": 12, "5 eV": 10}, "colour_CIELAB": {"L*": 72, "a*": -1, "b*": -1, "C*": 1}, "sunlight_absorbed_by_an_opaque_piece_percent": 53, "daylight_through_a_10_nm_film_percent": 30, "width_of_hyperbolic_range_eV": 0.0, "absorption_of_a_small_sphere_in_water_um2_per_um3": {"400 to 700 nm": 14, "700 to 1350 nm": 7.7}, "mean_interband_ε2_from_800_to_2500_nm": 19}, "ground_state": {"method": "r²SCAN", "program": "dft", "energy_above_hull_meV_per_atom": 44, "magnetic_order": "none"}, "notes_on_the_results": {"notes": ["The free electrons' plasma energy is 3.17 eV (4.6 along a, 1.9 along b and 2.3 along c). The plasmon is given for light polarised along a, where the crystal conducts best. That polarisation's ε₁ first rises through zero at 1.22 eV, but with an ε₂ of 10 that is too damped to count as a plasmon. The lowest zero that is sharp, or has little loss, is the plasmon at 13.61 eV.", "Up to 8 eV, the mean ε₂ of the transitions between bands has a local peak of 15 at 2.2 eV. For light polarised along a, the ε₂ of the transitions between bands is already over 1 at 0.3 eV, the lowest energy that is looked at, so no onset is given. A clear window, in which it stays under 1 just above the plasmon, is looked for only where the plasmon lies under 5 eV.", "The absorption of a small sphere of it in water has no strong, clear peak between 0.5 and 5 eV, but rises to 51 μm² per μm³ by 5 eV. The sphere's plasmon needs ε₁ near −3.5 and a small ε₂.", "From 3.64 eV to 4.75 eV, ε₁ is negative for one polarisation and positive for another, and that is the widest of several such stretches. But to count as hyperbolic it has to be larger in size than ε₂ in both, and no such range is 0.05 eV wide. Within that stretch it comes nearest at 4.66 eV, where ε is −1.1 + 10i along a, 1.3 + 11i along b and 0.21 + 11i along c."]}, "run_times": {"this_property": ["r²SCAN single point with independent-particle optics (8 atoms, 288 k-points, 144-point k-mesh for the optics, 127 bands, k·p interpolation between the k-points): 96 s on 4 vCPUs (AMD EPYC)."]}}